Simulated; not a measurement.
{"formula": "SnO2", "space_group": "P4_2/mnm", "property": "point defect", "of": {"defect": "Mg on Sn's site"}, "method": {"name": "HSE06 supercell at one k-point, with the atoms relaxed from where r²SCAN left them after a search in PBEsol, and corrected for its size, with r²SCAN's changes of energy in a larger supercell of 144 atoms", "program": "VASP 6.6.1, with our DFT code for the band gap and the permittivities, and pydefect 0.10.1 for the correction", "known_error": "This sort of defect wasn't checked systematically, but donors' levels deeper than 0.1 eV were 0.3 eV from measured ones on average, and anion vacancies' 0.5 eV; those tests had no larger supercell and no relaxation in the hybrid. This method failed a later check on impurities of many sorts, though it would have passed without the cases in Ge. It missed 11 of 52 measured levels, and we allowed at most a fifth. With each missed one put at a band edge, it was off by 17% of the gap on average, and a guess of mid-gap by 24%. That leaves out 54 more, which it hadn't settled or hadn't been run for. Of the 33 in hosts other than Ge it missed 2, and was off by 9%, against that guess's 24%."}, "notes": ["Charges from +2 to −2 were calculated, in a supercell of 72 atoms whose images lie 9.5 Å apart. There, at one mean-value k-point, away from Γ, VASP relaxed 21 defect structures with PBEsol, and then, with r²SCAN, the best at each charge that the defect held. A relaxation stops, often at its first step in the second functional, once it is predicted to gain under 4 meV more in the first or 8 meV in the second, and that gain is counted. One that runs out of steps may have up to 50 meV left. The size correction (after Kumagai and Oba) uses a static permittivity of 9.6 to 11.9 by axis.", "This Mg has no valence electron left to give once the defect's charge is −2, so at 0 the further holes are on the host's atoms. Only the nearest neighbours are listed, so longer bonds may be left out.", "The remaining notes are on the crystal's structure and ground state.", "The gap of an oxide of Zn, Cd, In or tetravalent Sn in r²SCAN is often half the real one."], "caution": "Some of these results are doubtful; see the notes after them.", "structure": {"cell": {"a": 4.76, "c": 3.201}, "sites": [["Sn", "2a", 0, 0, 0], ["O", "4f", 0.3059, 0.3059, 0]], "relaxed_in": "r²SCAN", "starting_structure": "a measured one from the Crystallography Open Database"}, "values": {"host_band_gap_eV": 2.84, "stable_charges": null, "transition_levels": [{"charges": "+1/0", "above_valence_band_eV": null, "below_conduction_band_eV": null}, {"charges": "0/-1", "above_valence_band_eV": null, "below_conduction_band_eV": null}, {"charges": "-1/-2", "above_valence_band_eV": 1.27, "below_conduction_band_eV": 1.57}], "capture_of_a_carrier": {"charge_before": -1, "captures": "electron", "zero_phonon_line_eV": 1.57, "relaxation_energy_eV": 1.28, "mean_phonon_energy_meV": 50, "huang_rhys_factor": 25.7, "classical_barrier_to_nonradiative_capture_eV": 0.02, "emission_peak_if_radiative_eV": null, "emission_width_at_300_K_eV": null}}, "ground_state": {"method": "r²SCAN", "program": "our DFT code", "energy_above_hull_meV_per_atom": 0, "magnetic_order": "none"}, "notes_on_the_results": {"notes": ["VASP then relaxed the perfect cell and six of the defect's structures in HSE06, on the same lattice. The perfect cell's atoms hardly moved. The valence-band top is the perfect cell's highest level, moved by r²SCAN's step from its k-point to the true top, and the gap of 2.8 eV is HSE06's by our DFT code. These values leave out spin–orbit coupling, which hardly changes the ground state's gap.", "The study in r²SCAN has these doubts. The closed shell at a charge of 0 came out unstable beside a stable open one, from whose structure it wasn't started. So a lower form or spin of it may have been missed, and its energy and levels aren't settled. The hybrid started only from its structures, so a level beside a charge of 0 isn't settled here either.", "With r²SCAN, VASP also relaxed the states that are stable or nearly so in a larger supercell, of 144 atoms whose images lie 13.5 Å apart, and corrected them likewise. That changed their energies by −0.04 eV at +1, −0.05 eV at 0, 0.00 eV at −1 and +0.09 eV at −2. HSE06 wasn't run in that cell, and its energies at those charges are given the same changes.", "As the Fermi level rises through the gap, the defect's charge seems to go from +1 to 0, then −1, then −2. (+1/0) isn't settled, and came out 0.65 eV above the valence-band top and 2.19 eV below the conduction-band bottom. (0/−1) isn't settled, and came out 0.83 eV above the valence-band top and 2.01 eV below the conduction-band bottom. (−1/−2) lies 1.27 eV above the valence-band top and 1.57 eV below the conduction-band bottom.", "Counting from the valence-band top, the study from r²SCAN's energies, in the same gap, has (+1/−1) at 0.61 eV; (−1/−2) at 1.55 eV. Not all of that study's levels are settled.", "At a charge of −2, it has 6 O at 2.09 Å, where Sn had 6 O at 2.06 Å. At a charge of −1, with one unpaired electron and 84% of the atoms' spin on one O, it has 6 O at 2.02 to 2.19 Å, where Sn had 6 O at 2.06 Å. At a charge of 0, it has 6 O at 1.94 to 2.19 Å, where Sn had 6 O at 2.06 Å, and lies 0.3 Å off the site, and one O atom has moved 1.1 Å off its site, and two O have formed a bond of 1.49 Å. At a charge of +1, with one unpaired electron and 64% of the atoms' spin on one O, it has 6 O at 1.90 to 2.25 Å, where Sn had 6 O at 2.06 Å, and lies 0.3 Å off the site, and one O atom has moved 1.2 Å off its site, and two O have formed a bond of 1.44 Å.", "At a charge of +2 the run of a structure that isn't among the stable ones in r²SCAN didn't finish soundly, and is left out.", "The defect's own relaxation in HSE06 gained 0.46 eV at +1, 0.04 eV at 0, 0.03 eV at −1 and 0.02 eV at −2.", "At a charge of −1 the defect can capture an electron from the conduction-band bottom, which frees 1.57 eV. The atoms then move, by 2.8 amu^½ Å in mass-weighted distance, and give 1.28 eV to phonons, so the emission peaks at 0.29 eV. Of that relaxation, 0.33 eV is the correction for the cell's size, mostly for the ions' polarisation beyond it. The motion and its forces are only those within the cell. By the forces that set off that motion, the phonons' mean energy is 50 meV, and so the Huang–Rhys factor is 26. That makes the band 0.59 eV wide at half its height in the cold, and 0.69 eV at 300 K. The two states' parabolas cross 0.02 eV up, which is the classical barrier to capture without light. Any error in HSE06's gap passes into these energies. Stiff modes rule the phonons' mean energy, so the Huang–Rhys factor is a lower bound. By these energies so much of what the capture frees goes to phonons that it would hardly give light, so its peak and width are only for information. In our one test, HSE06 put the emission of C in GaN 0.6 eV too low.", "HSE06 often makes so wide a gap too narrow, by a few tenths of an eV or, in the widest, by over 2 eV, so levels may lie further from one edge or both than is given, and one just inside the true gap may be missed.", "This defect has no settled list of stable charges in r²SCAN or HSE06, so the functionals aren't compared on those, or on whether it has donor or acceptor levels. The one level that can be compared is (−1/−2): r²SCAN and HSE06 put it 54% and 45% of the way up their gaps, and differ by 9% of the gap. Levels that aren't settled in r²SCAN or HSE06 are left out of this comparison, and the functionals may differ more on those. These results aren't independent: the hybrid starts from r²SCAN's structures and spins and tries no other charge, and r²SCAN takes HSE06's band edges. The defect wasn't calculated in DD-RSH-CAM.", "Across a series of dopants on Sn's site in this crystal, r²SCAN, HSE06 and DD-RSH-CAM only partly agree on the trend of the levels that all three give as values. Among 12 dopants, 15 pairs of those levels have the same charges and lie at least 5% of the gap apart in some functional, and all three put 10 of these pairs in the same order. That leaves out any level that one of them doesn't settle, on which they may agree less. On whether a dopant can turn positive, negative, both or neither anywhere in the gap, they agree for 8 of the 12 whose stable charges all three give."]}, "run_times": {"this_property": ["Our DFT code, r²SCAN single point (6 atoms, 175 k-points): 2 s on 4 vCPUs (AMD EPYC).", "Our DFT code, HSE06 single point (6 atoms, 175 k-points): 9 s on 16 vCPUs (AMD EPYC).", "Our DFT code, r²SCAN single point with band energies (6 atoms, 250 k-points, bands at 4 k-points): 5 s on 4 vCPUs (AMD EPYC).", "Our DFT code, r²SCAN DFPT Γ-point phonons, permittivity and Born charges with their ground state (6 atoms, 192 k-points, further k-points of its own for the field's response): 4 s on one H100 GPU.", "pydefect, finite-size charge corrections, 36 runs: 1 to 6 s each on 4 vCPUs, summing to 1.8 min.", "Its runs, timed or not, include those on the perfect crystal, and the semilocal search for the defect's structures."]}}